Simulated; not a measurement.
{"formula": "Cs3YPu2Se6", "space_group": "C2/m", "property": "band gap", "method": {"name": "HSE06, without phonons or spin–orbit coupling", "program": "dft", "known_error": "We have no test on such magnets, and in our tests on four magnetic dioxides of actinides HSE06 missed the measured gap by 0.3 eV on average."}, "notes": ["Whether the gap is direct is judged in the zone of the magnetic cell, which is 4 times as large as the crystal's primitive cell and folds its bands.", "HSE06 with spin–orbit coupling isn't set up here for magnets.", "Spin–orbit coupling, which is left out, splits a partly filled f shell, and may change this gap markedly.", "The remaining notes are on the crystal's structure and ground state.", "A partly filled 5f shell has several states in r²SCAN, and a calculation can end in one that is up to 0.1 eV per atom above the lowest, with another gap and another ranking of the magnetic orders.", "r²SCAN puts the filled 5f levels of plutonium too high and the empty ones too low, so the real gap may be much wider than r²SCAN's.", "r²SCAN+rVV10 can choose the wrong magnetic order, or give one to a crystal that really has none."], "caution": "The crystal's structure or ground state is in some doubt; see the notes after the results.", "structure": {"cell": {"a": 7.439, "b": 12.893, "c": 8.652, "beta": 106.61}, "sites": [["Cs", "2a", 0, 0, 0], ["Cs", "4g", 0, 0.3324, 0], ["Y", "2d", 0, 0.5, 0.5], ["Pu", "4h", 0, 0.1666, 0.5], ["Se", "4i", 0.2346, 0, 0.6879], ["Se", "8j", 0.2267, 0.336, 0.6876]], "relaxed_in": "r²SCAN+rVV10", "starting_structure": "a calculated one from the Alexandria database"}, "values": {"band_gap_eV": 2.36, "gap_type": "indirect", "least_direct_gap_eV": 2.43, "band_gap_with_spin_orbit_eV": null}, "ground_state": {"method": "r²SCAN+rVV10", "program": "dft", "energy_above_hull_meV_per_atom": 2, "band_gap_eV": 0.89, "magnetic_order": "antiferromagnetic"}, "notes_on_the_results": {"notes": ["The remaining notes are on the crystal's structure and ground state.", "The ground state's moments on plutonium are the spins alone, without the orbital moments that spin–orbit coupling brings. The real moments on plutonium, and their order, may be quite different, or they may vanish.", "In its magnetic order, a distortion shifts atoms by up to 0.02 Å, which is averaged out in the structure that is given."]}, "run_times": {"this_property": ["HSE06 single point with band energies, 2 runs (48 atoms, 4 k-points, bands at 3 k-points, spin-polarised): 7.2 to 7.9 h each on 32 vCPUs (Intel Xeon).", "PBEsol+U single point, 2 runs (48 atoms, 3 k-points, spin-polarised): 34 s to 3.4 min each on 16 vCPUs (Intel Xeon).", "PBEsol+U search for the lowest filling of the orbitals (48 atoms, 3 k-points, spin-polarised, light settings): 15 min on 16 vCPUs (Intel Xeon).", "Together these used 486 vCPU-hours."]}}